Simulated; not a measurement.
{"material": "amorphous Ba₀.₅P₀.₅O₁.₅N₀.₁₇ on GaN", "family": "amorphous insulators on GaN and silicon carbide", "design": {"channel": "GaN", "host": "Ba", "guest": "P", "share": 0.5, "nitrogen": 0.1}, "what": "one periodic stack of amorphous Ba₀.₅P₀.₅O₁.₅N₀.₁₇ and GaN(0001), with two interfaces", "formula": "Ba20Ga120H18N128O67P20", "method": "Quenched from the melt with the learned potential PET-MAD, and partly relaxed in r²SCAN with the channel's inner planes held. The barriers use this stack's line-up, HSE06 edges for the channel, and dielectric-dependent PBE0 edges for the vibrating glass. The channel is two mirrored halves, whose backs are capped with hydrogen and face each other across a gap.", "check_against_measurements": {"summary": "Barriers for holes were compared with 18 photoemission values from three groups, mostly of simple oxides on GaN. A change of insulator within one group's values was 0.63 eV off, against 1.03 eV for predicting no change, but among the metal oxides alone it was hardly better than predicting no change. Barriers for electrons failed the same check (1.6 eV off, no better than no change), and oxynitrides, the interface's own dipole and the other properties are unchecked.", "properties": {"barrier for holes": {"bar": "missed, with an error in a change of 0.63 eV, where 0.5 was allowed and predicting no change gives 1.03", "least_change_taken_as_resolved": "0.65 eV"}}, "failed": {"barrier for electrons": "an error in a change of 1.63 eV, against a bar of 0.50 and 1.60 for predicting no change"}}, "known_limit": "Against 12 measured cases on GaN and SiC, ten of this method's conduction edges were within about 0.8 eV, as often high as low. MgO's was about 3 eV too low, and that of an oxide of Al and Ti 1.5 eV too high. So a change in the barrier for electrons between insulators was no better than predicting none.", "caveats": ["By our own rule, a cell is partly crystallised if its cations' strongest Bragg peak is over half a perfect crystal's. Glassy ones have 0.15 to 0.4 of it, and some lie between.", "The hybrid's gaps of these glasses can miss those of real films by about 2 eV either way. Silica's is 9.9 eV against a measured 8.9 (Afanas'ev and Stesmans, 2000), and MgO's barriers on GaN are 2.3 eV for holes and 0.1 for electrons, against a measured 1.2 and 2.8 (Supardan and colleagues, 2019)."], "quench_ps": 13.8, "partly_crystallised": false, "strongest_bragg_peak_of_the_cations": 0.282, "barriers_ev": {"electrons": 3.759, "holes": 0.052}, "r2scan_gap_at_one_k_point_ev": 0.168, "largest_force_left_ev_angstrom": 0.211, "structure_from_learned_potential": {"lattice_angstrom": [[9.567, 5.524, 0.0], [-9.567, 5.524, 0.0], [0.0, 0.0, 49.145]], "sites_fractional": [["Ga", 0.9974, 0.4993, 0.5678], ["Ga", 0.1632, 0.8291, 0.5687], ["Ga", 0.0045, 0.9993, 0.5722], ["Ga", 0.1637, 0.3328, 0.5686], ["Ga", 0.331, 0.6652, 0.5687], ["Ga", 0.3316, 0.1694, 0.5716], ["Ga", 0.5016, 0.501, 0.5611], ["Ga", 0.6634, 0.8288, 0.5726], ["Ga", 0.494, 0.9955, 0.5709], ["Ga", 0.666, 0.3281, 0.5747], ["Ga", 0.8285, 0.6578, 0.5732], ["Ga", 0.8374, 0.17, 0.5715], ["N", 0.1652, 0.6642, 0.5557], ["N", 0.3304, 0.0024, 0.5582], ["N", 0.165, 0.1667, 0.5574], ["N", 0.3326, 0.4995, 0.557], ["N", 0.5008, 0.8321, 0.5578], ["N", 0.4989, 0.3316, 0.5579], ["N", 0.6684, 0.6688, 0.557], ["N", 0.8337, 0.9978, 0.5609], ["N", 0.6655, 0.1602, 0.5593], ["N", 0.8268, 0.4923, 0.5577], ["N", 0.9951, 0.8289, 0.5587], ["N", 0.998, 0.3317, 0.5558], ["Ga", 0.166, 0.6662, 0.5168], ["Ga", 0.3332, 0.0005, 0.5181], ["Ga", 0.1663, 0.166, 0.5179], ["Ga", 0.3312, 0.5, 0.5165], ["Ga", 0.5011, 0.834, 0.5181], ["Ga", 0.5004, 0.3301, 0.5175], ["Ga", 0.6703, 0.6701, 0.5171], ["Ga", 0.8337, 0.0001, 0.5192], ["Ga", 0.667, 0.1663, 0.519], ["Ga", 0.8314, 0.4987, 0.5184], ["Ga", 0.9988, 0.8325, 0.5186], ["Ga", 0.9989, 0.3328, 0.517], ["N", 0.0, 0.5, 0.505], ["N", 0.1667, 0.8333, 0.505], ["N", 0.0, 0.0, 0.505], ["N", 0.1667, 0.3333, 0.505], ["N", 0.3333, 0.6667, 0.505], ["N", 0.3333, 0.1667, 0.505], ["N", 0.5, 0.5, 0.505], ["N", 0.6667, 0.8333, 0.505], ["N", 0.5, 0.0, 0.505], ["N", 0.6667, 0.3333, 0.505], ["N", 0.8333, 0.6667, 0.505], ["N", 0.8333, 0.1667, 0.505], ["Ga", 0.0, 0.5, 0.4652], ["Ga", 0.1667, 0.8333, 0.4652], ["Ga", 0.0, 0.0, 0.4652], ["Ga", 0.1667, 0.3333, 0.4652], ["Ga", 0.3333, 0.6667, 0.4652], ["Ga", 0.3333, 0.1667, 0.4652], ["Ga", 0.5, 0.5, 0.4652], ["Ga", 0.6667, 0.8333, 0.4652], ["Ga", 0.5, 0.0, 0.4652], ["Ga", 0.6667, 0.3333, 0.4652], ["Ga", 0.8333, 0.6667, 0.4652], ["Ga", 0.8333, 0.1667, 0.4652], ["N", 0.1667, 0.6667, 0.4522], ["N", 0.3333, 1.0, 0.4522], ["N", 0.1667, 0.1667, 0.4522], ["N", 0.3333, 0.5, 0.4522], ["N", 0.5, 0.8333, 0.4522], ["N", 0.5, 0.3333, 0.4522], ["N", 0.6667, 0.6667, 0.4522], ["N", 0.8333, 1.0, 0.4522], ["N", 0.6667, 0.1667, 0.4522], ["N", 0.8333, 0.5, 0.4522], ["N", 0.0, 0.8333, 0.4522], ["N", 1.0, 0.3333, 0.4522], ["Ga", 0.1667, 0.6667, 0.4124], ["Ga", 0.3333, 1.0, 0.4124], ["Ga", 0.1667, 0.1667, 0.4124], ["Ga", 0.3333, 0.5, 0.4124], ["Ga", 0.5, 0.8333, 0.4124], ["Ga", 0.5, 0.3333, 0.4124], ["Ga", 0.6667, 0.6667, 0.4124], ["Ga", 0.8333, 1.0, 0.4124], ["Ga", 0.6667, 0.1667, 0.4124], ["Ga", 0.8333, 0.5, 0.4124], ["Ga", 0.0, 0.8333, 0.4124], ["Ga", 1.0, 0.3333, 0.4124], ["N", 0.0, 0.5, 0.3993], ["N", 0.1667, 0.8333, 0.3993], ["N", 0.0, 0.0, 0.3993], ["N", 0.1667, 0.3333, 0.3993], ["N", 0.3333, 0.6667, 0.3993], ["N", 0.3333, 0.1667, 0.3993], ["N", 0.5, 0.5, 0.3993], ["N", 0.6667, 0.8333, 0.3993], ["N", 0.5, 0.0, 0.3993], ["N", 0.6667, 0.3333, 0.3993], ["N", 0.8333, 0.6667, 0.3993], ["N", 0.8333, 0.1667, 0.3993], ["Ga", 0.0, 0.5, 0.3595], ["Ga", 0.1667, 0.8333, 0.3595], ["Ga", 0.0, 0.0, 0.3595], ["Ga", 0.1667, 0.3333, 0.3595], ["Ga", 0.3333, 0.6667, 0.3595], ["Ga", 0.3333, 0.1667, 0.3595], ["Ga", 0.5, 0.5, 0.3595], ["Ga", 0.6667, 0.8333, 0.3595], ["Ga", 0.5, 0.0, 0.3595], ["Ga", 0.6667, 0.3333, 0.3595], ["Ga", 0.8333, 0.6667, 0.3595], ["Ga", 0.8333, 0.1667, 0.3595], ["N", 0.1667, 0.6667, 0.3465], ["N", 0.3333, 1.0, 0.3465], ["N", 0.1667, 0.1667, 0.3465], ["N", 0.3333, 0.5, 0.3465], ["N", 0.5, 0.8333, 0.3465], ["N", 0.5, 0.3333, 0.3465], ["N", 0.6667, 0.6667, 0.3465], ["N", 0.8333, 1.0, 0.3465], ["N", 0.6667, 0.1667, 0.3465], ["N", 0.8333, 0.5, 0.3465], ["N", 0.0, 0.8333, 0.3465], ["N", 1.0, 0.3333, 0.3465], ["H", 0.3333, 1.0, 0.3257], ["H", 0.1667, 0.1667, 0.3257], ["H", 0.3333, 0.5, 0.3257], ["H", 0.5, 0.8333, 0.3257], ["H", 0.6667, 0.6667, 0.3257], ["H", 0.6667, 0.1667, 0.3257], ["H", 0.8333, 0.5, 0.3257], ["H", 0.0, 0.8333, 0.3257], ["H", 1.0, 0.3333, 0.3257], ["Ga", 0.002, 0.4977, 0.9979], ["Ga", 0.1672, 0.8347, 1.0], ["Ga", 0.0011, 0.0016, 0.0021], ["Ga", 0.1693, 0.3356, 0.9959], ["Ga", 0.3369, 0.6715, 0.0088], ["Ga", 0.3301, 0.163, 0.0028], ["Ga", 0.5031, 0.5047, 0.0025], ["Ga", 0.6714, 0.8363, 0.0028], ["Ga", 0.4925, 0.9893, 0.9979], ["Ga", 0.6601, 0.3262, 0.9964], ["Ga", 0.8342, 0.664, 0.0031], ["Ga", 0.8318, 0.1687, 0.9969], ["N", 0.1675, 0.6697, 0.0131], ["N", 0.3327, 0.9972, 0.0137], ["N", 0.1666, 0.1707, 0.0134], ["N", 0.3339, 0.5012, 0.0131], ["N", 0.5061, 0.8342, 0.015], ["N", 0.4974, 0.334, 0.0124], ["N", 0.6692, 0.6681, 0.0151], ["N", 0.8358, 0.004, 0.0128], ["N", 0.6604, 0.1606, 0.0113], ["N", 0.8314, 0.494, 0.0118], ["N", 0.0003, 0.8324, 0.0137], ["N", 0.0021, 0.3322, 0.0116], ["Ga", 0.1638, 0.6667, 0.0536], ["Ga", 0.3339, 0.9991, 0.0531], ["Ga", 0.1667, 0.1682, 0.0529], ["Ga", 0.3323, 0.4971, 0.0537], ["Ga", 0.5027, 0.8362, 0.0545], ["Ga", 0.501, 0.333, 0.0528], ["Ga", 0.6672, 0.667, 0.0542], ["Ga", 0.8344, 0.0023, 0.0529], ["Ga", 0.6663, 0.1661, 0.0513], ["Ga", 0.8326, 0.4974, 0.0521], ["Ga", 0.0005, 0.8336, 0.0534], ["Ga", 0.0002, 0.3326, 0.0514], ["N", 0.0, 0.5, 0.0659], ["N", 0.1667, 0.8333, 0.0659], ["N", 0.0, 0.0, 0.0659], ["N", 0.1667, 0.3333, 0.0659], ["N", 0.3333, 0.6667, 0.0659], ["N", 0.3333, 0.1667, 0.0659], ["N", 0.5, 0.5, 0.0659], ["N", 0.6667, 0.8333, 0.0659], ["N", 0.5, 0.0, 0.0659], ["N", 0.6667, 0.3333, 0.0659], ["N", 0.8333, 0.6667, 0.0659], ["N", 0.8333, 0.1667, 0.0659], ["Ga", 0.0, 0.5, 0.1057], ["Ga", 0.1667, 0.8333, 0.1057], ["Ga", 0.0, 0.0, 0.1057], ["Ga", 0.1667, 0.3333, 0.1057], ["Ga", 0.3333, 0.6667, 0.1057], ["Ga", 0.3333, 0.1667, 0.1057], ["Ga", 0.5, 0.5, 0.1057], ["Ga", 0.6667, 0.8333, 0.1057], ["Ga", 0.5, 0.0, 0.1057], ["Ga", 0.6667, 0.3333, 0.1057], ["Ga", 0.8333, 0.6667, 0.1057], ["Ga", 0.8333, 0.1667, 0.1057], ["N", 0.1667, 0.6667, 0.1187], ["N", 0.3333, 1.0, 0.1187], ["N", 0.1667, 0.1667, 0.1187], ["N", 0.3333, 0.5, 0.1187], ["N", 0.5, 0.8333, 0.1187], ["N", 0.5, 0.3333, 0.1187], ["N", 0.6667, 0.6667, 0.1187], ["N", 0.8333, 1.0, 0.1187], ["N", 0.6667, 0.1667, 0.1187], ["N", 0.8333, 0.5, 0.1187], ["N", 0.0, 0.8333, 0.1187], ["N", 1.0, 0.3333, 0.1187], ["Ga", 0.1667, 0.6667, 0.1585], ["Ga", 0.3333, 1.0, 0.1585], ["Ga", 0.1667, 0.1667, 0.1585], ["Ga", 0.3333, 0.5, 0.1585], ["Ga", 0.5, 0.8333, 0.1585], ["Ga", 0.5, 0.3333, 0.1585], ["Ga", 0.6667, 0.6667, 0.1585], ["Ga", 0.8333, 1.0, 0.1585], ["Ga", 0.6667, 0.1667, 0.1585], ["Ga", 0.8333, 0.5, 0.1585], ["Ga", 0.0, 0.8333, 0.1585], ["Ga", 1.0, 0.3333, 0.1585], ["N", 0.0, 0.5, 0.1716], ["N", 0.1667, 0.8333, 0.1716], ["N", 0.0, 0.0, 0.1716], ["N", 0.1667, 0.3333, 0.1716], ["N", 0.3333, 0.6667, 0.1716], ["N", 0.3333, 0.1667, 0.1716], ["N", 0.5, 0.5, 0.1716], ["N", 0.6667, 0.8333, 0.1716], ["N", 0.5, 0.0, 0.1716], ["N", 0.6667, 0.3333, 0.1716], ["N", 0.8333, 0.6667, 0.1716], ["N", 0.8333, 0.1667, 0.1716], ["Ga", 0.0, 0.5, 0.2114], ["Ga", 0.1667, 0.8333, 0.2114], ["Ga", 0.0, 0.0, 0.2114], ["Ga", 0.1667, 0.3333, 0.2114], ["Ga", 0.3333, 0.6667, 0.2114], ["Ga", 0.3333, 0.1667, 0.2114], ["Ga", 0.5, 0.5, 0.2114], ["Ga", 0.6667, 0.8333, 0.2114], ["Ga", 0.5, 0.0, 0.2114], ["Ga", 0.6667, 0.3333, 0.2114], ["Ga", 0.8333, 0.6667, 0.2114], ["Ga", 0.8333, 0.1667, 0.2114], ["N", 0.1667, 0.6667, 0.2244], ["N", 0.3333, 1.0, 0.2244], ["N", 0.1667, 0.1667, 0.2244], ["N", 0.3333, 0.5, 0.2244], ["N", 0.5, 0.8333, 0.2244], ["N", 0.5, 0.3333, 0.2244], ["N", 0.6667, 0.6667, 0.2244], ["N", 0.8333, 1.0, 0.2244], ["N", 0.6667, 0.1667, 0.2244], ["N", 0.8333, 0.5, 0.2244], ["N", 0.0, 0.8333, 0.2244], ["N", 1.0, 0.3333, 0.2244], ["H", 0.3333, 1.0, 0.2452], ["H", 0.1667, 0.1667, 0.2452], ["H", 0.3333, 0.5, 0.2452], ["H", 0.5, 0.8333, 0.2452], ["H", 0.6667, 0.6667, 0.2452], ["H", 0.6667, 0.1667, 0.2452], ["H", 0.8333, 0.5, 0.2452], ["H", 0.0, 0.8333, 0.2452], ["H", 1.0, 0.3333, 0.2452], ["O", 0.0352, 0.3793, 0.6476], ["N", 0.5973, 0.4317, 0.7197], ["O", 0.5692, 0.8642, 0.7838], ["O", 0.798, 0.621, 0.6083], ["O", 0.6936, 0.285, 0.8537], ["N", 0.6034, 0.319, 0.9012], ["P", 0.6501, 0.8097, 0.6403], ["Ba", 0.8454, 0.4859, 0.9295], ["O", 0.8922, 0.2184, 0.6089], ["P", 0.0217, 0.3641, 0.6172], ["O", 0.2165, 0.001, 0.643], ["N", 0.4583, 0.0758, 0.8736], ["Ba", 0.8014, 0.5344, 0.832], ["O", 0.6446, 0.1052, 0.7637], ["N", 0.2896, 0.8609, 0.8439], ["N", 0.4821, 0.4829, 0.762], ["O", 0.2967, 0.9651, 0.7395], ["Ba", 0.6106, 0.0602, 0.9308], ["O", 0.7494, 0.6709, 0.7637], ["P", 0.8765, 0.0551, 0.7283], ["P", 0.7283, 0.7851, 0.8963], ["O", 0.8805, 0.1857, 0.719], ["O", 0.2503, 0.7464, 0.7138], ["Ba", 0.0045, 0.1885, 0.9273], ["P", 0.4489, 0.9891, 0.845], ["Ba", 0.4172, 0.1713, 0.7777], ["O", 0.6848, 0.8199, 0.9641], ["P", 0.3705, 0.9076, 0.7222], ["O", 0.1516, 0.1841, 0.6485], ["O", 0.6833, 0.6731, 0.9237], ["Ba", 0.5541, 0.4627, 0.6293], ["O", 0.629, 0.3163, 0.9602], ["O", 0.0037, 0.0798, 0.7466], ["O", 0.7882, 0.9311, 0.9078], ["O", 0.9714, 0.3713, 0.8972], ["O", 0.1751, 0.1434, 0.7829], ["O", 0.3167, 0.6738, 0.6061], ["O", 0.7109, 0.5232, 0.673], ["O", 0.3058, 0.1971, 0.6085], ["P", 0.303, 0.7972, 0.6176], ["P", 0.0891, 0.5067, 0.8838], ["Ba", 0.4378, 0.661, 0.8413], ["O", 0.2925, 0.7875, 0.6479], ["O", 0.2112, 0.3581, 0.9598], ["O", 0.8048, 0.6719, 0.9649], ["P", 0.1899, 0.8066, 0.8177], ["O", 0.0937, 0.631, 0.9009], ["Ba", 0.8242, 0.3731, 0.7458], ["O", 0.4094, 0.5126, 0.7142], ["O", 0.0337, 0.6367, 0.7423], ["O", 0.1661, 0.023, 0.9225], ["O", 0.483, 0.2987, 0.6735], ["O", 0.0003, 0.4818, 0.6055], ["Ba", 0.2254, 0.0822, 0.6959], ["P", 0.0689, 0.1848, 0.7749], ["O", 0.4427, 0.9066, 0.9645], ["O", 0.7901, 0.8315, 0.6512], ["P", 0.5984, 0.9516, 0.7587], ["Ba", 0.0166, 0.851, 0.7678], ["O", 0.1462, 0.8566, 0.9616], ["Ba", 0.3003, 0.5864, 0.7657], ["O", 0.2316, 0.5151, 0.8884], ["O", 0.6686, 0.432, 0.7835], ["O", 0.4308, 0.9358, 0.6069], ["O", 0.8315, 0.7545, 0.8817], ["O", 0.1785, 0.6633, 0.8081], ["O", 0.6445, 0.9438, 0.6449], ["Ba", 0.7573, 0.1389, 0.8173], ["O", 0.8886, 0.97, 0.7052], ["P", 0.6222, 0.3848, 0.6898], ["O", 0.0483, 0.798, 0.7042], ["P", 0.1801, 0.0985, 0.6279], ["O", 0.6038, 0.5918, 0.8075], ["N", 0.939, 0.4202, 0.8055], ["O", 0.4897, 0.0878, 0.8208], ["P", 0.6805, 0.6862, 0.955], ["N", 0.0545, 0.5282, 0.8532], ["O", 0.633, 0.7741, 0.6089], ["Ba", 0.9654, 0.7038, 0.6471], ["O", 0.1152, 0.3277, 0.7636], ["O", 0.1698, 0.7924, 0.6055], ["O", 0.296, 0.1182, 0.9652], ["O", 0.3346, 0.2685, 0.7312], ["O", 0.0363, 0.5282, 0.9623], ["P", 0.1585, 0.9967, 0.9529], ["O", 0.5306, 0.6814, 0.6548], ["Ba", 0.264, 0.6256, 0.9398], ["P", 0.08, 0.6841, 0.7131], ["O", 0.5386, 0.5591, 0.9641], ["O", 0.609, 0.2794, 0.6087], ["O", 0.0349, 0.5675, 0.6926], ["O", 0.55, 0.9329, 0.8479], ["O", 0.6985, 0.3026, 0.692], ["Ba", 0.6868, 0.7069, 0.7058], ["O", 0.9429, 0.1196, 0.7931], ["O", 0.8241, 0.1619, 0.9602], ["O", 0.0309, 0.005, 0.9641], ["O", 0.042, 0.7755, 0.8257], ["N", 0.4799, 0.8737, 0.7362], ["P", 0.0777, 0.4938, 0.8222], ["O", 0.1544, 0.3696, 0.6051], ["O", 0.196, 0.4606, 0.819], ["O", 0.7381, 0.952, 0.7444], ["O", 0.048, 0.0125, 0.6093], ["Ba", 0.1085, 0.8529, 0.8805], ["P", 0.4527, 0.4199, 0.7313], ["Ba", 0.4277, 0.3307, 0.9334], ["O", 0.4141, 0.9868, 0.6957], ["Ba", 0.5281, 0.1026, 0.6499], ["O", 0.5863, 0.7247, 0.8835], ["P", 0.5851, 0.2317, 0.876], ["Ba", 0.2698, 0.5655, 0.674], ["O", 0.2419, 0.8999, 0.793], ["P", 0.6276, 0.5477, 0.779], ["Ba", 0.8931, 0.1157, 0.6627]]}, "structure_after_r2scan": {"lattice_angstrom": [[9.567, 5.524, 0.0], [-9.567, 5.524, 0.0], [0.0, 0.0, 49.145]], "sites_fractional": [["Ga", 0.998, 0.4997, 0.5684], ["Ga", 0.1643, 0.83, 0.5693], ["Ga", 0.0057, 0.9997, 0.5725], ["Ga", 0.1639, 0.3331, 0.5689], ["Ga", 0.3318, 0.6664, 0.5692], ["Ga", 0.3322, 0.1704, 0.5724], ["Ga", 0.5021, 0.5017, 0.5619], ["Ga", 0.6652, 0.8304, 0.573], ["Ga", 0.4953, 0.9967, 0.5709], ["Ga", 0.6665, 0.3295, 0.5747], ["Ga", 0.8305, 0.6595, 0.5735], ["Ga", 0.8384, 0.1706, 0.572], ["N", 0.1659, 0.6649, 0.556], ["N", 0.3311, 0.0035, 0.5583], ["N", 0.1659, 0.1676, 0.5576], ["N", 0.3329, 0.5005, 0.5572], ["N", 0.5017, 0.8327, 0.5578], ["N", 0.4985, 0.332, 0.5578], ["N", 0.669, 0.6697, 0.5573], ["N", 0.8353, 0.999, 0.5608], ["N", 0.6668, 0.1611, 0.5594], ["N", 0.8284, 0.4936, 0.5577], ["N", 0.9971, 0.8301, 0.5586], ["N", 0.9985, 0.3323, 0.5559], ["Ga", 0.166, 0.6663, 0.5172], ["Ga", 0.3331, 0.0008, 0.5184], ["Ga", 0.1664, 0.1661, 0.5182], ["Ga", 0.3313, 0.5001, 0.5169], ["Ga", 0.5013, 0.8341, 0.5183], ["Ga", 0.5001, 0.3302, 0.5177], ["Ga", 0.6703, 0.6701, 0.5175], ["Ga", 0.834, 0.0004, 0.5195], ["Ga", 0.6673, 0.1663, 0.5192], ["Ga", 0.8318, 0.4989, 0.5186], ["Ga", 0.999, 0.8326, 0.5188], ["Ga", 0.9989, 0.3329, 0.5173], ["N", 0.0, 0.5, 0.505], ["N", 0.1667, 0.8333, 0.505], ["N", 0.0, 0.0, 0.505], ["N", 0.1667, 0.3333, 0.505], ["N", 0.3333, 0.6667, 0.505], ["N", 0.3333, 0.1667, 0.505], ["N", 0.5, 0.5, 0.505], ["N", 0.6667, 0.8333, 0.505], ["N", 0.5, 0.0, 0.505], ["N", 0.6667, 0.3333, 0.505], ["N", 0.8333, 0.6667, 0.505], ["N", 0.8333, 0.1667, 0.505], ["Ga", 0.0, 0.5, 0.4652], ["Ga", 0.1667, 0.8333, 0.4652], ["Ga", 0.0, 0.0, 0.4652], ["Ga", 0.1667, 0.3333, 0.4652], ["Ga", 0.3333, 0.6667, 0.4652], ["Ga", 0.3333, 0.1667, 0.4652], ["Ga", 0.5, 0.5, 0.4652], ["Ga", 0.6667, 0.8333, 0.4652], ["Ga", 0.5, 0.0, 0.4652], ["Ga", 0.6667, 0.3333, 0.4652], ["Ga", 0.8333, 0.6667, 0.4652], ["Ga", 0.8333, 0.1667, 0.4652], ["N", 0.1667, 0.6667, 0.4522], ["N", 0.3333, 1.0, 0.4522], ["N", 0.1667, 0.1667, 0.4522], ["N", 0.3333, 0.5, 0.4522], ["N", 0.5, 0.8333, 0.4522], ["N", 0.5, 0.3333, 0.4522], ["N", 0.6667, 0.6667, 0.4522], ["N", 0.8333, 1.0, 0.4522], ["N", 0.6667, 0.1667, 0.4522], ["N", 0.8333, 0.5, 0.4522], ["N", 0.0, 0.8333, 0.4522], ["N", 1.0, 0.3333, 0.4522], ["Ga", 0.1667, 0.6667, 0.4124], ["Ga", 0.3333, 1.0, 0.4124], ["Ga", 0.1667, 0.1667, 0.4124], ["Ga", 0.3333, 0.5, 0.4124], ["Ga", 0.5, 0.8333, 0.4124], ["Ga", 0.5, 0.3333, 0.4124], ["Ga", 0.6667, 0.6667, 0.4124], ["Ga", 0.8333, 1.0, 0.4124], ["Ga", 0.6667, 0.1667, 0.4124], ["Ga", 0.8333, 0.5, 0.4124], ["Ga", 0.0, 0.8333, 0.4124], ["Ga", 1.0, 0.3333, 0.4124], ["N", 0.0, 0.5, 0.3993], ["N", 0.1667, 0.8333, 0.3993], ["N", 0.0, 0.0, 0.3993], ["N", 0.1667, 0.3333, 0.3993], ["N", 0.3333, 0.6667, 0.3993], ["N", 0.3333, 0.1667, 0.3993], ["N", 0.5, 0.5, 0.3993], ["N", 0.6667, 0.8333, 0.3993], ["N", 0.5, 0.0, 0.3993], ["N", 0.6667, 0.3333, 0.3993], ["N", 0.8333, 0.6667, 0.3993], ["N", 0.8333, 0.1667, 0.3993], ["Ga", 0.0, 0.5, 0.3595], ["Ga", 0.1667, 0.8333, 0.3595], ["Ga", 0.0, 0.0, 0.3595], ["Ga", 0.1667, 0.3333, 0.3595], ["Ga", 0.3333, 0.6667, 0.3595], ["Ga", 0.3333, 0.1667, 0.3595], ["Ga", 0.5, 0.5, 0.3595], ["Ga", 0.6667, 0.8333, 0.3595], ["Ga", 0.5, 0.0, 0.3595], ["Ga", 0.6667, 0.3333, 0.3595], ["Ga", 0.8333, 0.6667, 0.3595], ["Ga", 0.8333, 0.1667, 0.3595], ["N", 0.1667, 0.6667, 0.3465], ["N", 0.3333, 1.0, 0.3465], ["N", 0.1667, 0.1667, 0.3465], ["N", 0.3333, 0.5, 0.3465], ["N", 0.5, 0.8333, 0.3465], ["N", 0.5, 0.3333, 0.3465], ["N", 0.6667, 0.6667, 0.3465], ["N", 0.8333, 1.0, 0.3465], ["N", 0.6667, 0.1667, 0.3465], ["N", 0.8333, 0.5, 0.3465], ["N", 0.0, 0.8333, 0.3465], ["N", 1.0, 0.3333, 0.3465], ["H", 0.3333, 1.0, 0.3257], ["H", 0.1667, 0.1667, 0.3257], ["H", 0.3333, 0.5, 0.3257], ["H", 0.5, 0.8333, 0.3257], ["H", 0.6667, 0.6667, 0.3257], ["H", 0.6667, 0.1667, 0.3257], ["H", 0.8333, 0.5, 0.3257], ["H", 0.0, 0.8333, 0.3257], ["H", 1.0, 0.3333, 0.3257], ["Ga", 0.9997, 0.4998, 0.998], ["Ga", 0.1709, 0.8382, 0.9983], ["Ga", 0.0042, 0.0049, 0.0016], ["Ga", 0.167, 0.3376, 0.9962], ["Ga", 0.3431, 0.6853, 0.0053], ["Ga", 0.333, 0.1685, 0.0019], ["Ga", 0.5012, 0.5059, 0.0022], ["Ga", 0.6736, 0.8373, 0.0022], ["Ga", 0.4905, 0.9857, 0.0005], ["Ga", 0.6624, 0.3305, 0.9973], ["Ga", 0.8339, 0.6658, 0.0017], ["Ga", 0.8289, 0.1678, 0.9964], ["N", 0.1691, 0.6732, 0.0127], ["N", 0.3316, 0.0015, 0.0138], ["N", 0.1688, 0.1739, 0.0134], ["N", 0.3339, 0.5086, 0.0122], ["N", 0.5132, 0.8371, 0.0164], ["N", 0.4979, 0.3372, 0.0128], ["N", 0.6697, 0.6688, 0.0147], ["N", 0.8379, 0.0048, 0.0126], ["N", 0.6591, 0.161, 0.0118], ["N", 0.8316, 0.4981, 0.0124], ["N", 0.0016, 0.8339, 0.0127], ["N", 0.999, 0.3329, 0.0116], ["Ga", 0.165, 0.6673, 0.0528], ["Ga", 0.3329, 0.9997, 0.053], ["Ga", 0.1672, 0.1686, 0.0527], ["Ga", 0.3321, 0.4994, 0.0526], ["Ga", 0.5025, 0.8349, 0.0549], ["Ga", 0.5006, 0.3334, 0.0526], ["Ga", 0.6673, 0.6672, 0.0537], ["Ga", 0.8343, 0.0022, 0.0525], ["Ga", 0.6662, 0.1661, 0.0515], ["Ga", 0.8327, 0.4986, 0.0521], ["Ga", 0.0005, 0.8334, 0.0526], ["Ga", 0.9997, 0.3326, 0.0513], ["N", 0.0, 0.5, 0.0659], ["N", 0.1667, 0.8333, 0.0659], ["N", 0.0, 0.0, 0.0659], ["N", 0.1667, 0.3333, 0.0659], ["N", 0.3333, 0.6667, 0.0659], ["N", 0.3333, 0.1667, 0.0659], ["N", 0.5, 0.5, 0.0659], ["N", 0.6667, 0.8333, 0.0659], ["N", 0.5, 0.0, 0.0659], ["N", 0.6667, 0.3333, 0.0659], ["N", 0.8333, 0.6667, 0.0659], ["N", 0.8333, 0.1667, 0.0659], ["Ga", 0.0, 0.5, 0.1057], ["Ga", 0.1667, 0.8333, 0.1057], ["Ga", 0.0, 0.0, 0.1057], ["Ga", 0.1667, 0.3333, 0.1057], ["Ga", 0.3333, 0.6667, 0.1057], ["Ga", 0.3333, 0.1667, 0.1057], ["Ga", 0.5, 0.5, 0.1057], ["Ga", 0.6667, 0.8333, 0.1057], ["Ga", 0.5, 0.0, 0.1057], ["Ga", 0.6667, 0.3333, 0.1057], ["Ga", 0.8333, 0.6667, 0.1057], ["Ga", 0.8333, 0.1667, 0.1057], ["N", 0.1667, 0.6667, 0.1187], ["N", 0.3333, 1.0, 0.1187], ["N", 0.1667, 0.1667, 0.1187], ["N", 0.3333, 0.5, 0.1187], ["N", 0.5, 0.8333, 0.1187], ["N", 0.5, 0.3333, 0.1187], ["N", 0.6667, 0.6667, 0.1187], ["N", 0.8333, 1.0, 0.1187], ["N", 0.6667, 0.1667, 0.1187], ["N", 0.8333, 0.5, 0.1187], ["N", 0.0, 0.8333, 0.1187], ["N", 1.0, 0.3333, 0.1187], ["Ga", 0.1667, 0.6667, 0.1585], ["Ga", 0.3333, 1.0, 0.1585], ["Ga", 0.1667, 0.1667, 0.1585], ["Ga", 0.3333, 0.5, 0.1585], ["Ga", 0.5, 0.8333, 0.1585], ["Ga", 0.5, 0.3333, 0.1585], ["Ga", 0.6667, 0.6667, 0.1585], ["Ga", 0.8333, 1.0, 0.1585], ["Ga", 0.6667, 0.1667, 0.1585], ["Ga", 0.8333, 0.5, 0.1585], ["Ga", 0.0, 0.8333, 0.1585], ["Ga", 1.0, 0.3333, 0.1585], ["N", 0.0, 0.5, 0.1716], ["N", 0.1667, 0.8333, 0.1716], ["N", 0.0, 0.0, 0.1716], ["N", 0.1667, 0.3333, 0.1716], ["N", 0.3333, 0.6667, 0.1716], ["N", 0.3333, 0.1667, 0.1716], ["N", 0.5, 0.5, 0.1716], ["N", 0.6667, 0.8333, 0.1716], ["N", 0.5, 0.0, 0.1716], ["N", 0.6667, 0.3333, 0.1716], ["N", 0.8333, 0.6667, 0.1716], ["N", 0.8333, 0.1667, 0.1716], ["Ga", 0.0, 0.5, 0.2114], ["Ga", 0.1667, 0.8333, 0.2114], ["Ga", 0.0, 0.0, 0.2114], ["Ga", 0.1667, 0.3333, 0.2114], ["Ga", 0.3333, 0.6667, 0.2114], ["Ga", 0.3333, 0.1667, 0.2114], ["Ga", 0.5, 0.5, 0.2114], ["Ga", 0.6667, 0.8333, 0.2114], ["Ga", 0.5, 0.0, 0.2114], ["Ga", 0.6667, 0.3333, 0.2114], ["Ga", 0.8333, 0.6667, 0.2114], ["Ga", 0.8333, 0.1667, 0.2114], ["N", 0.1667, 0.6667, 0.2244], ["N", 0.3333, 1.0, 0.2244], ["N", 0.1667, 0.1667, 0.2244], ["N", 0.3333, 0.5, 0.2244], ["N", 0.5, 0.8333, 0.2244], ["N", 0.5, 0.3333, 0.2244], ["N", 0.6667, 0.6667, 0.2244], ["N", 0.8333, 1.0, 0.2244], ["N", 0.6667, 0.1667, 0.2244], ["N", 0.8333, 0.5, 0.2244], ["N", 0.0, 0.8333, 0.2244], ["N", 1.0, 0.3333, 0.2244], ["H", 0.3333, 1.0, 0.2452], ["H", 0.1667, 0.1667, 0.2452], ["H", 0.3333, 0.5, 0.2452], ["H", 0.5, 0.8333, 0.2452], ["H", 0.6667, 0.6667, 0.2452], ["H", 0.6667, 0.1667, 0.2452], ["H", 0.8333, 0.5, 0.2452], ["H", 0.0, 0.8333, 0.2452], ["H", 1.0, 0.3333, 0.2452], ["O", 0.0374, 0.3798, 0.6479], ["N", 0.6035, 0.4304, 0.7194], ["O", 0.5564, 0.8517, 0.7852], ["O", 0.8036, 0.6261, 0.6086], ["O", 0.6849, 0.3079, 0.857], ["N", 0.5767, 0.3112, 0.9053], ["P", 0.6609, 0.8209, 0.6409], ["Ba", 0.8385, 0.4936, 0.9267], ["O", 0.8925, 0.218, 0.6093], ["P", 0.0224, 0.3633, 0.6176], ["O", 0.2189, 0.0047, 0.644], ["N", 0.4662, 0.0761, 0.8762], ["Ba", 0.8183, 0.5475, 0.832], ["O", 0.6419, 0.0984, 0.7667], ["N", 0.3139, 0.863, 0.8453], ["N", 0.5007, 0.5061, 0.7599], ["O", 0.3012, 0.9611, 0.7402], ["Ba", 0.571, 0.0933, 0.9374], ["O", 0.7732, 0.6635, 0.7612], ["P", 0.8754, 0.0509, 0.7321], ["P", 0.7514, 0.7575, 0.8939], ["O", 0.8801, 0.1837, 0.724], ["O", 0.2623, 0.7528, 0.7117], ["Ba", 0.977, 0.1726, 0.9251], ["P", 0.4689, 0.9977, 0.8471], ["Ba", 0.4243, 0.1693, 0.7797], ["O", 0.6744, 0.8134, 0.9635], ["P", 0.38, 0.9109, 0.7223], ["O", 0.143, 0.1799, 0.6486], ["O", 0.657, 0.6613, 0.9226], ["Ba", 0.5613, 0.4719, 0.6302], ["O", 0.6368, 0.3192, 0.9615], ["O", 0.0019, 0.0696, 0.7498], ["O", 0.8238, 0.9073, 0.9028], ["O", 0.9454, 0.3605, 0.8963], ["O", 0.1751, 0.127, 0.7855], ["O", 0.3203, 0.6766, 0.6066], ["O", 0.7164, 0.5294, 0.6731], ["O", 0.3043, 0.1987, 0.6091], ["P", 0.3077, 0.8014, 0.6179], ["P", 0.084, 0.4868, 0.8857], ["Ba", 0.4779, 0.6935, 0.8323], ["O", 0.3009, 0.7955, 0.6482], ["O", 0.1965, 0.3556, 0.9599], ["O", 0.7969, 0.6703, 0.9635], ["P", 0.211, 0.8117, 0.8195], ["O", 0.1024, 0.6184, 0.9026], ["Ba", 0.8175, 0.3749, 0.7456], ["O", 0.405, 0.4976, 0.7124], ["O", 0.0501, 0.628, 0.7407], ["O", 0.1724, 0.0399, 0.9215], ["O", 0.4893, 0.3034, 0.673], ["O", 0.0013, 0.4813, 0.6058], ["Ba", 0.2332, 0.0888, 0.6974], ["P", 0.0747, 0.1764, 0.7776], ["O", 0.4121, 0.8723, 0.9702], ["O", 0.8015, 0.8449, 0.6517], ["P", 0.5965, 0.9461, 0.7607], ["Ba", 0.0378, 0.848, 0.7673], ["O", 0.1533, 0.8729, 0.9603], ["Ba", 0.2874, 0.5781, 0.7646], ["O", 0.2046, 0.4623, 0.8955], ["O", 0.6665, 0.4257, 0.7828], ["O", 0.4349, 0.9391, 0.6068], ["O", 0.85, 0.6994, 0.8892], ["O", 0.2, 0.6703, 0.8097], ["O", 0.6524, 0.9533, 0.6455], ["Ba", 0.7772, 0.1677, 0.8194], ["O", 0.8845, 0.9708, 0.7077], ["P", 0.6293, 0.3885, 0.6893], ["O", 0.0558, 0.7999, 0.7057], ["P", 0.1785, 0.0981, 0.6284], ["O", 0.6332, 0.6096, 0.8051], ["N", 0.9566, 0.4347, 0.8065], ["O", 0.5049, 0.0984, 0.8234], ["P", 0.6691, 0.6796, 0.9539], ["N", 0.0782, 0.5256, 0.8549], ["O", 0.643, 0.7845, 0.6094], ["Ba", 0.9705, 0.7164, 0.6482], ["O", 0.1302, 0.3183, 0.7654], ["O", 0.1736, 0.7954, 0.606], ["O", 0.3056, 0.1352, 0.9638], ["O", 0.3477, 0.2668, 0.7343], ["O", 0.0221, 0.5331, 0.9626], ["P", 0.1655, 0.0132, 0.9518], ["O", 0.542, 0.6914, 0.6551], ["Ba", 0.2504, 0.6133, 0.9416], ["P", 0.0919, 0.6862, 0.7119], ["O", 0.5298, 0.5513, 0.9638], ["O", 0.6094, 0.2843, 0.6086], ["O", 0.047, 0.577, 0.6898], ["O", 0.5785, 0.9526, 0.8503], ["O", 0.7071, 0.3073, 0.6906], ["Ba", 0.6883, 0.7067, 0.7087], ["O", 0.952, 0.1235, 0.7966], ["O", 0.8042, 0.1474, 0.9603], ["O", 0.0382, 0.0194, 0.9637], ["O", 0.0646, 0.782, 0.8285], ["N", 0.4871, 0.8736, 0.7364], ["P", 0.0955, 0.4976, 0.8231], ["O", 0.155, 0.3694, 0.6053], ["O", 0.2133, 0.4647, 0.8184], ["O", 0.7394, 0.9472, 0.7486], ["O", 0.0507, 0.0067, 0.6091], ["Ba", 0.1305, 0.848, 0.8821], ["P", 0.4595, 0.42, 0.7312], ["Ba", 0.3886, 0.3507, 0.9262], ["O", 0.4284, 0.9992, 0.6969], ["Ba", 0.5285, 0.1058, 0.6501], ["O", 0.634, 0.7062, 0.8739], ["P", 0.5761, 0.2382, 0.8789], ["Ba", 0.2797, 0.571, 0.6731], ["O", 0.2595, 0.9056, 0.7949], ["P", 0.6438, 0.5527, 0.7772], ["Ba", 0.8902, 0.1267, 0.6669]]}, "definitions": "The barrier for holes is the channel's valence edge less the insulator's, and that for electrons is the insulator's conduction edge less the channel's. By our own rule, the glass's valence edge passes over one filled level for every 20 anions, which in oxides usually puts it 0.2 to 0.7 eV under the highest, and with nitrogen can put it further. Its conduction edge passes over up to as many empty levels that are spread over fewer than ten atoms.", "run_times": ["r²SCAN and HSE06 on the channel's crystal (4 atoms): 11 s on 16 vCPUs (Intel Xeon).", "melt, quench and vibrations of the glass with PET-MAD, 6 runs (101 atoms): 1,425 to 1,992 s each on 4 vCPUs (AMD EPYC).", "r²SCAN relaxation of the glass in the DFT code, 4 runs (101 atoms): 252 to 942 s each on 16 vCPUs (Intel Xeon).", "levels of the glass in the DFT code, once with HSE06 and twice with dielectric-dependent PBE0, 4 runs (101 atoms): 474 to 612 s each on 16 vCPUs (Intel Xeon).", "r²SCAN relaxation of the glass in the DFT code, with no result, 2 runs: 806 to 1,921 s each on 16 vCPUs (Intel Xeon).", "melt and quench of the insulator on the channel with PET-MAD, 10 runs (283 atoms): 551 to 1,664 s each on 16 vCPUs (AMD EPYC, Intel Xeon).", "r²SCAN relaxation of the stack in the DFT code, 10 runs (373 atoms): 725 to 2,086 s each on 16 vCPUs (Intel Xeon)."]}